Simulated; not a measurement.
{"formula": "FeSb2F12", "space_group": "P-1", "property": "Bader charges", "method": {"name": "r²SCAN+U+rVV10 (U = 2.5 eV on Fe), with Bader's analysis of the density", "program": "our DFT code", "known_error": "In our tests on over 100 crystals, our DFT code's and VASP's mean charges of an element differed by 0.01 e in the median, and by about 0.3 e at most, in perchlorates, where our DFT code's match a calculation with all the electrons."}, "notes": ["Sites are numbered by element in the order of the structure's list, and are given only where an element's atoms differ by 0.05 e or more.", "A Bader charge is not an oxidation state: in a salt it's usually smaller, and in an alloy it also counts how the atoms share the space.", "Our own script averages the atoms' charges, and gives any maximum of the density on a bond between two like atoms of a non-metal or metalloid to those atoms.", "The values leave out spin–orbit coupling.", "The remaining notes are on the crystal's structure and ground state.", "In our tests on five chlorides and bromides, the gap in r²SCAN with a U was up to 1.5 eV too narrow. We have tested no fluoride, whose gap may be several eV too narrow.", "r²SCAN+U+rVV10 can choose the wrong magnetic order, or give one to a crystal that really has none."], "structure": {"cell": {"a": 4.954, "b": 5.42, "c": 8.497, "alpha": 74.9, "beta": 90.57, "gamma": 63.67}, "sites": [["Fe", "1a", 0, 0, 0], ["Sb", "2i", 0.2622, 0.5118, 0.7313], ["F", "2i", 0.0329, 0.2579, 0.4511], ["F", "2i", 0.0056, 0.728, 0.8706], ["F", "2i", 0.0637, 0.2715, 0.7947], ["F", "2i", 0.4665, 0.7392, 0.0618], ["F", "2i", 0.464, 0.7404, 0.3708], ["F", "2i", 0.4546, 0.7427, 0.7151]], "relaxed_in": "r²SCAN+U+rVV10 (U = 2.5 eV on Fe)", "starting_structure": "a guess, made by putting other elements into another crystal's structure, and relaxing or resizing it with learned potentials"}, "values": {"mean_charges_e": {"Fe": 1.66, "Sb": 3.4, "F": -0.7}, "charges_of_unlike_sites_e": {"F1": -0.67, "F2": -0.74, "F3": -0.73, "F4": -0.74, "F5": -0.68, "F6": -0.68}, "mean_basin_volumes_Å3": {"Fe": 9.5, "Sb": 8.3, "F": 14.1}}, "ground_state": {"method": "r²SCAN+U+rVV10", "program": "our DFT code", "energy_above_hull_meV_per_atom": 0, "magnetic_order": "antiferromagnetic"}, "run_times": {"this_property": ["Our DFT code, r²SCAN+U+rVV10 single point with Bader charges (30 atoms, 128 k-points, spin-polarised): 1.9 min on 16 vCPUs (AMD EPYC)."]}}